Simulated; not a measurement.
{"formula": "CrOCl", "space_group": "Pmmn", "property": "the elastic constants, and the bulk, shear and Young's moduli", "method": {"name": "small strains, starting from the crystal as relaxed in RPBE", "program": "our DFT code", "run_in": "RPBE", "as_run": ["Our DFT code strained the relaxed crystal, in RPBE."], "by_quantity": ["elastic constant C₁₁, elastic constant C₁₂, elastic constant C₁₃, elastic constant C₃₃, elastic constant C₄₄, elastic constant C₆₆: RPBE; from a calculation that gave no moduli"], "in_general": "The cell is strained slightly along each independent direction, its atoms are relaxed, and the elastic constants are read from the stresses, in the ground state's own method and magnetic order. The moduli are Hill's means for a dense polycrystal at 0 K. They say how a perfect crystal gives at first, and nothing of when it yields or breaks. Our DFT code, VASP or ABINIT gives the forces and stresses, and our own scripts fit the constants to them. Outside our DFT code they also relax the atoms, and they correct VASP's stress for its cutoff."}, "notes": ["Our DFT code strained the relaxed crystal, in RPBE."], "caution": "Some of these results are doubtful; see the notes after them.", "values": {"bulk_modulus_in_GPa": null, "shear_modulus_in_GPa": null, "Young's_modulus_in_GPa": null}, "structure": {"origin_choice": 2, "cell": {"a": 3.246, "b": 3.923, "c": 9.358}, "sites": [["Cr", "2a", 0.25, 0.25, 0.0919], ["O", "2b", 0.25, 0.75, 0.0433], ["Cl", "2b", 0.25, 0.75, 0.7251]], "relaxed_in": "RPBE", "starting_structure": "a calculated one from the Materials Project"}, "notes_on_the_results": {"notes": ["Elastic constants in GPa (atoms relaxed under strains of about 1%, x along a and y in the plane of a and b): C₁₁ = 131, C₁₂ = 26.1, C₁₃ = 0.9, C₂₂ = 169, C₂₃ = 0.8, C₃₃ = 2.7, C₄₄ = 0.2, C₅₅ = 0.0, C₆₆ = 44.5.", "Hill's mean would give a bulk modulus of 21.3 GPa and a shear modulus of 13.7 GPa. Those may be far off, and don't count as results, since the strain ε₄ costs too little to tell whether the crystal is mechanically stable."], "on_the_method": {"caveats": ["Its layers, chains or molecules are all but unbound in this functional, so its volume probably depends on where the relaxation stopped."]}}, "run_times": {"this_calculation": ["Our DFT code, RPBE relaxation in a fixed cell for the elastic constants, 7 runs (6 atoms, 432 k-points, spin-polarised): from 5 s (1 step) to 39 s (4 steps) on 16 vCPUs, summing to 2.1 min.", "Our DFT code, RPBE single point for the elastic constants (6 atoms, 432 k-points, spin-polarised): 8 s on 4 vCPUs (AMD EPYC).", "Together these used 34 vCPU-minutes."]}}